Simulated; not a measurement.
{"formula": "Tl2Mg3Cl8", "space_group": "C2/m", "property": "orbital make-up of the electronic states", "method": {"name": "r²SCAN+rVV10, with Löwdin's projections of the states", "program": "our DFT code", "known_error": "In our tests on 61 crystals, our DFT code and VASP agreed within 0.05 eV on a centre and 1 point on a share nine times in ten, but another choice of orbitals often changes a share by 10 to 60% of itself, and typically moves a centre by 0.1 eV, or by 0.3 for an early metal's d and 0.7 for a metal's p."}, "notes": ["Our DFT code projects the states on free atoms' orbitals, made orthogonal by Löwdin's method, and our own script averages over energy, so counts and shares are approximate.", "A shell's centre is the mean energy of the middle 80% of its filled states, over all its element's atoms, and its marks are the means around their 10% and 90% points. Its count includes its share of the bonds, so a formally empty shell has one too.", "Energies are from the valence-band top, and states are counted down to −17 eV. A shell may have gaps between its marks, so its centre is a mean and needn't be a level. Weight in a distant band can pull a mark far out, and the centre too.", "The shares of the highest filled and the lowest empty state are means over any states that are degenerate with them. Those within 0.3 eV can differ, since a flatter band nearby can outweigh that state.", "The rest of the states lies in shells that aren't named, such as most elements' outer s, or in no orbital, as between the atoms. Most metals' empty p shells aren't projected on, so their neighbours' counts and shares take in part of that weight.", "These states are calculated without spin–orbit coupling, which would split Tl 6p.", "The remaining notes are on the crystal's structure and ground state.", "Without spin–orbit coupling, the gap in r²SCAN+rVV10 of a halide of Tl or Pb is typically about 10% too narrow.", "With spin–orbit coupling a gap in r²SCAN+rVV10 is usually too narrow, so it needn't be nearer the real one than the gap without."], "values": {"filled_shells": {"Tl 6s": {"electrons_per_atom": 2.0, "centre_eV": -2.85, "lower_mark_eV": -4.5, "upper_mark_eV": -0.3}, "Tl 6p": {"electrons_per_atom": 0.7, "centre_eV": null, "lower_mark_eV": null, "upper_mark_eV": -1.4}, "Cl 3p": {"electrons_per_atom": 5.7, "centre_eV": -2.02, "lower_mark_eV": -3.6, "upper_mark_eV": -0.8}}, "shares_within_0.3_eV_of_the_valence_band_top_percent": {"Cl 3p": 68, "Tl 6s": 30, "the rest": 1}, "shares_within_0.3_eV_of_the_conduction_band_bottom_percent": {"Tl 6p": 81, "Cl 3p": 9, "the rest": 10}, "shares_of_the_highest_filled_state_percent": {"Cl 3p": 68, "Tl 6s": 30, "the rest": 1}, "shares_of_the_lowest_empty_state_percent": {"Tl 6p": 82, "Cl 3p": 9, "the rest": 9}}, "structure": {"cell": {"a": 15.275, "b": 7.413, "c": 6.427, "beta": 106.9}, "sites": [["Tl", "4i", 0.266, 0, 0.836], ["Mg", "2a", 0, 0, 0], ["Mg", "4h", 0, 0.2594, 0.5], ["Cl", "4i", 0.0942, 0, 0.3963], ["Cl", "4i", 0.3968, 0, 0.5525], ["Cl", "8j", 0.0921, 0.2343, 0.8878]], "relaxed_in": "r²SCAN+rVV10", "starting_structure": "a calculated one from the Alexandria database"}, "ground_state": {"method": "r²SCAN+rVV10", "program": "our DFT code", "energy_above_hull_meV_per_atom": 40, "magnetic_order": "none"}, "notes_on_the_results": {"notes": ["Part of Tl 6p lies far down, among the s bands, which pull its lower mark down to −14.3 eV, and can pull its centre too, which comes out at −5.08 eV, so neither is given as a value."]}, "run_times": {"this_property": ["Our DFT code, r²SCAN+rVV10 single point with density of states (13 atoms, 4×4×4 k-mesh, 9×9×9 k-mesh for the density of states): 24 s on 16 vCPUs (AMD EPYC)."]}}